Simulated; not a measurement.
{"formula": "Zr3Pd2CuZn3", "space_group": "P-62m", "property": "plasma frequency and Fermi velocity", "method": {"name": "r²SCAN", "program": "The DFT code and BoltzTraP2 26.3.1", "known_error": "In our tests on 28 metals, its plasma frequencies missed the measured ones by 13% in the median and were mostly too high, most of all in the magnets Fe and FeSn, at 1.7 and 2.6 times the measured."}, "notes": ["BoltzTraP2 interpolated the bands from 294 irreducible k-points. The sums over the Fermi surface are at 300 K, without spin–orbit coupling. The plasma frequency is Drude's, unscreened. All electrons are taken to have one mean free path λ, which isn't calculated. Correlations that make electrons heavier are left out."], "structure": {"cell": {"a": 7.114, "c": 3.464}, "sites": [["Zr", "3f", 0.402, 0, 0], ["Pd", "2d", "1/3", "2/3", 0.5], ["Cu", "1a", 0, 0, 0], ["Zn", "3g", 0.7461, 0, 0.5]], "relaxed_in": "r²SCAN", "starting_structure": "a calculated one from the Alexandria database"}, "values": {"plasma_frequency_eV": 3.27, "rms_fermi_velocity_1e5_m_per_s": 3.33, "resistivity_times_mean_free_path_1e-16_ohm_m2": 16.7, "lowest_plasma_frequency_eV": 2.18, "highest_plasma_frequency_eV": 4.74, "resistivity_times_mean_free_path_along_best_axis_1e-16_ohm_m2": 8.69, "resistivity_times_mean_free_path_along_worst_axis_1e-16_ohm_m2": 31.2}, "ground_state": {"method": "r²SCAN", "program": "dft", "energy_above_hull_meV_per_atom": 1, "magnetic_order": "none"}, "notes_on_the_results": {"notes": ["The plasma frequency is 2.18 eV in the ab plane and 4.74 along c, with a root mean square of 3.27. On their own k-mesh, these sums have 0.62 states per eV and atom at the Fermi level.", "The resistivity times λ is 31.2 × 10⁻¹⁶ Ω m² in the ab plane and 8.69 along c, with a harmonic mean of 16.7."]}, "run_times": {"this_property": ["r²SCAN single point with band energies, 2 runs (9 atoms, 396 k-points): 19 s (bands at 56 k-points) and 24 s (bands at 120 k-points) on 4 vCPUs (AMD EPYC).", "r²SCAN single point with band energies, 3 runs (9 atoms, 396 k-points): from 12 s (bands at 294 k-points) to 21 s (bands at 320 k-points) on 16 vCPUs (AMD EPYC), summing to 54 s.", "BoltzTraP2, band interpolation and Boltzmann transport, 3 runs (9 atoms, 6 bands): from 5 s (56 irreducible k-points) to 8 s (294 irreducible k-points) on 4 vCPUs (AMD EPYC), summing to 19 s.", "Together these used 19 vCPU-minutes."]}}